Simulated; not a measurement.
{"formula": "C5H4NBr3", "space_group": "C2/m", "property": "refractive index and optical absorption", "method": {"name": "r²SCAN+rVV10 by independent particles, moved to HSE06's gap, without excitons, local fields, phonons or spin–orbit coupling", "program": "dft", "known_error": "In our tests on three crystals of molecules or rare-gas atoms the refractive index was 6 to 9% too high, partly because their relaxed cells are denser than the measured ones."}, "notes": ["Local fields, which are strong in a molecule or a molecular ion, would lower the index most along its bonds, and can halve the birefringence.", "The onsets rest on HSE06's gap, which is too narrow in such crystals, and leave out excitons, which lower a real edge and so take back much of that error, or reverse it. In our two tests, that gap lay 0.3 and 0.4 eV above the measured edge of absorption.", "The remaining notes are on the crystal's structure and ground state.", "In a crystal of molecules, the gap in r²SCAN+rVV10 was typically 35 to 45% narrower than by G₀W₀ in our tests."], "structure": {"cell": {"a": 11.557, "b": 6.755, "c": 10.412, "beta": 93.87}, "sites": [["C", "4i", 0.0902, 0, 0.258], ["C", "4i", 0.1416, 0, 0.1419], ["C", "4i", 0.1587, 0, 0.3721], ["C", "4i", 0.2621, 0, 0.1434], ["C", "4i", 0.3285, 0, 0.2585], ["H", "4i", 0.0905, 0, 0.051], ["H", "4i", 0.1255, 0, 0.4667], ["H", "4i", 0.3213, 0, 0.4576], ["H", "4i", 0.4227, 0, 0.2678], ["N", "4i", 0.2737, 0, 0.3679], ["Br", "4i", 0.0722, 0, 0.7352], ["Br", "4i", 0.3335, 0, 0.9863], ["Br", "4i", 0.3606, 0, 0.6612]], "relaxed_in": "r²SCAN+rVV10", "starting_structure": "a measured one from the Crystallography Open Database"}, "values": {"refractive_index_at_long_wavelengths": 1.85, "electronic_permittivity": 3.43, "refractive_index_at_589_nm": 1.92, "refractive_index_at_589_nm_by_polarisation": {"along b": 1.66, "at 39° from c": 1.94, "at 35° from a": 2.12}, "birefringence_at_long_wavelengths": 0.411, "birefringence_at_589_nm": 0.465, "abbe_number": 16, "onset_of_direct_absorption_at_1_per_μm_eV": 3.33, "onset_above_band_gap_eV": 0.13, "onset_of_direct_absorption_at_10_per_μm_eV": 3.77, "direct_absorption_at_589_nm_per_μm": 0, "efficiency_of_an_ideal_solar_cell_0.5_μm_thick_by_direct_absorption_percent": 2.0}, "ground_state": {"method": "r²SCAN+rVV10", "program": "dft", "energy_above_hull_meV_per_atom": 248, "magnetic_order": "none"}, "notes_on_the_results": {"notes": ["Every transition is moved up by 0.78 eV, which makes the least direct gap 3.30 eV, as in HSE06. The band gap in HSE06 is 3.21 eV, and without phonons nothing is absorbed between the two.", "The transition across r²SCAN+rVV10's least direct gap, at Γ, is forbidden or nearly so: its Kane energy 2|p|²/m is under 0.01 eV. The first transition at that point whose mean Kane energy is 1 eV or more lies 2.04 eV higher.", "Some polarisation reaches 1 per μm at 3.30 eV, and at 3.41 eV all of them do, a spread of 0.10 eV. The first polarisation lies at 22° from a and the last at 27° from c, 88° apart.", "Up to 10 eV, the mean ε₂, smoothed by 0.1 eV, has 6 peaks, of which the lowest in energy and the most prominent are 1.0 at 3.8 eV, 3.0 at 4.7 eV, 4.9 at 5.6 eV and 4.7 at 9.6 eV."]}, "run_times": {"this_property": ["HSE06 single point with band energies (26 atoms, 24 k-points, bands at 3 k-points): 17 s on 16 vCPUs (AMD EPYC).", "r²SCAN+rVV10 single point with independent-particle optics (26 atoms, 48 k-points, 134 bands, k·p interpolation between the k-points): 22 s on 16 vCPUs (AMD EPYC).", "r²SCAN+rVV10 single point with independent-particle optics (26 atoms, 48 k-points, 1 k-point for the optics, 43 empty bands): 17 s on 16 vCPUs (AMD EPYC).", "Together these used 15 vCPU-minutes."]}}